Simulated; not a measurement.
{"formula": "ThFe4Sb12", "space_group": "Im-3", "property": "relaxed structure and formation energy", "method": {"name": "r²SCAN", "program": "our DFT code", "known_error": "On compounds other than oxides and halides in our tests, it missed measured formation enthalpies by 0.06 eV per atom and volumes by 1.6% on average. Its competing phases and elements may have used any of our builds. Put on one zero, their energies agreed within 0.13 meV per atom in nine of ten, but about one magnetic run in fifty ended in another state."}, "notes": ["A learned potential took the relaxation's first steps, and DFT finished it. No distortion of lower symmetry was looked for, except any that an order of spins or orbitals brings, so the crystal may be unstable against one.", "The values with spin–orbit coupling rest on a further run, with no atom moved. All the others leave it out. In our tests on ThN and ThTe, the coupling raised the formation energy by 0.01 eV per atom in our DFT code, but by 0.06 and 0.03 in VASP.", "The hull is built from a list of measured and predicted phases of these elements, in the same method. Most of those were relaxed by a learned potential and then loosely by DFT, which in a few left the potential's cell as it was.", "In our tests the cohesive energies of 22 transition metals missed by 0.4 eV per atom on average, and a compound carries its elements' errors in proportion.", "In our tests the cohesive energies of Th to Cm missed by up to 1 eV per atom.", "Our list of phases has no other structure of this formula, so none was compared.", "r²SCAN puts the magnetic metals Cr, Fe and Co too low in energy beside many of their compounds, so one that has been made can seem unstable, most of all where that element is among its competing phases. In our tests, the formation energies of CoSb, Co₂P, Zr₂Co, HfCo₂, FeGe, FeSi and Cr₃Si lay about 0.1 to 0.2 eV per atom above measured ones, but those of Pt's alloys with Cr or Fe (CrPt₃, FePt, FePt₃ and Fe₃Pt) lay about as far below.", "Thorium has no stable isotope, so this crystal is radioactive."], "caution": "Some of these results are doubtful; see the notes after them.", "values": {"formation_energy_eV_per_atom": -0.097, "energy_above_hull_meV_per_atom": 66, "cohesive_energy_eV_per_atom": 3.34, "band_gap_eV": 0.58, "gap_is_direct": false, "least_direct_gap_eV": 0.83, "density_g_per_cm3": 8.43, "volume_Å3_per_atom": 22.2, "magnetic_order": "none", "formation_energy_with_spin_orbit_eV_per_atom": -0.092, "band_gap_with_spin_orbit_eV": 0.57, "least_direct_gap_with_spin_orbit_eV": 0.81, "dimensions_of_bonding": 3, "is_polar": false, "nearest_neighbours_Å": {"Fe–Sb": 2.53, "Th–Sb": 3.39}, "neighbours": {"Th": "12 Sb at 3.39 Å [distorted icosahedron]", "Fe": "6 Sb at 2.53 Å [octahedron, angles 85 to 95°]", "Sb": "2 Fe at 2.53 Å (128° apart), 2 Sb at 2.95 and 3.00 Å and 1 Th at 3.39 Å"}, "shortest_distances_of_other_pairs_Å": {"Th–Fe": 3.94}, "lowest_mixture_of_other_formulas": [{"formula": "Sb", "share_of_atoms": 0.588}, {"formula": "Fe", "share_of_atoms": 0.235}, {"formula": "ThSb2", "space_group": "P4/nmm", "share_of_atoms": 0.176, "formation_energy_eV_per_atom": -0.926, "structure_is_from": "the Materials Project"}], "energy_above_that_mixture_meV_per_atom": 66}, "structure": {"cell": {"a": 9.105}, "sites": [["Th", "2a", 0, 0, 0], ["Fe", "8c", 0.25, 0.25, 0.25], ["Sb", "24g", 0, 0.1622, 0.335]], "relaxed_in": "r²SCAN", "before_relaxation": {"source": "a calculated one from the Alexandria database", "space_group": "Im-3", "cell": {"a": 9.154}, "sites": [["Th", "2a", 0, 0, 0], ["Fe", "8c", 0.25, 0.25, 0.25], ["Sb", "24g", 0, 0.163, 0.334]]}}, "notes_on_the_results": {"notes": ["With a gap as narrow as this crystal's, r²SCAN can put the wrong valley lowest, as it does in Ge.", "The formation energy is relative to fcc Th, ferromagnetic bcc Fe and rhombohedral Sb.", "The relaxed crystal is itself among the listed phases, one built by analogy with a form of CeFe₄Sb₁₂.", "No moments survive from a start with parallel spins.", "The band gap is indirect, from Γ to N. The least direct gap lies at a point near k = (0.43, 0.05, 0). Here k is in the reciprocal axes of the conventional cell.", "Without spin–orbit coupling, a narrow gap in r²SCAN of a compound of Sb, Te, Hg or Tl can be too wide as well as too narrow."]}, "run_times": {"relaxation_and_ground_state": ["The learned potential PET-OMat, first guess at the structure, which DFT may not use (17 atoms): 6 s on 4 vCPUs (AMD EPYC).", "Our DFT code, r²SCAN single point, 4 runs (17 atoms): from 15 s (3×3×3 k-mesh, spin-polarised) to 27 s (128 k-points) on 4 vCPUs (Intel Xeon), summing to 77 s.", "Our DFT code, r²SCAN relaxation (17 atoms, 4×4×4 k-mesh, 5 steps): 10 s on 16 vCPUs (Intel Xeon).", "Our DFT code, r²SCAN single point with band energies, 2 runs (17 atoms, 4×4×4 k-mesh): 12 s (bands at 37 k-points) and 15 s (bands at 39 k-points) on 16 vCPUs (Intel Xeon).", "Our DFT code, r²SCAN+SOC single point with band energies (17 atoms, 32 k-points, bands at 10 k-points): 32 s on 16 vCPUs (Intel Xeon).", "Together these used 24 vCPU-minutes."]}}